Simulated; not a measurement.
{"material": "amorphous SiO₂/largely crystalline HfO₂ with an oxide layer of 75% Nd and 25% In", "family": "dipole layers between amorphous silica and largely crystalline hafnia", "design": {"dopant": "In", "codopant": "Nd", "share": 75}, "added_cations_1e14_per_cm2": {"In": 1.81, "Nd": 5.44}, "method": "Learned potentials made this structure. NEP89 quenched the two films, and PET-MAD relaxed them, and then, with every mass set to 25 u, melted the middle of the stack at 5000 K, held it at 3200 K for 4.5 ps, cooled it to 1400 K in 9 ps and then to 100 K, and relaxed it. r²SCAN in our DFT code at 500 eV (PAW, Γ point, dipole correction) then relaxed it for up to 12 steps, towards 0.12 eV/Å. Atoms tagged 0 stayed where the potentials put them, and those tagged 2 moved as one body. The undoped stacks' and crystalline oxides' values were calculated beforehand in our DFT code, with the same PAW files. A threshold shift is the vacuum step of a blank, which is the same stack with a layer of HfO₂, less this stack's. The learned potential is poor for open 4f shells, so it melted La in place of Nd, and only the DFT relaxation tells the two apart. There Nd is trivalent, with its 4f electrons held in the core, so their levels are left out of the gap.", "check_against_measurements": "This method missed its check: for six elements, differences between mean shifts were 0.32 V off, where 0.25 was allowed and predicting no change gives 0.44. That supports a large change's direction, and not its size. The other quantities are unchecked. No measured shift was compared for In. No measured shift was compared for Nd.", "limits": "There is no silicon channel, gate metal or fixed charge, and the layer was put at the interface by hand. The potentials have no explicit long-range electrostatics. PET-MAD's energies favour large dipoles more than r²SCAN's do, so it probably exaggerates differences between layers. The slab's free faces can set its gap. The melt's height is fixed by an assumed volume for each oxide, which the added thickness mostly repeats.", "note": "This is one small glass. Its step scatters from glass to glass by 0.6 to 1.2 V, depending on the layer, so only the mean of many is a prediction. A state's shares are as our DFT code divides it among the atoms, and another division would give other shares.", "caution": "Some of these results are doubtful; see the notes after them.", "zero_of_the_shifts": "The blank only adds HfO₂ to HfO₂, which should shift nothing, yet its vacuum step lies 0.26 ± 0.05 V from that of the stack with no layer, for an unknown cause. So the zero of these shifts is unsure by about that much, and those from the blank were mostly more negative than the measured ones.", "threshold_shift_of_all_cells_V": {"mean": -0.506, "standard_error": 0.07, "cells": 128, "mean_from_the_stack_with_no_layer": -0.242}, "r2SCAN": {"vacuum_step_hafnia_less_silica_eV": -0.966, "slab_gap_eV": 3.338, "highest_filled_state_shares": {"O": 0.95, "Si": 0.01, "Hf": 0.02, "Nd": 0.0, "In": 0.01}, "lowest_empty_state_shares": {"O": 0.54, "Si": 0.08, "Hf": 0.01, "Nd": 0.02, "In": 0.36}, "threshold_shift_V": -0.457, "largest_force_left_eV_per_angstrom": 0.994, "dopants": {"In": {"effective_coordination_number": 4.19, "oxygen_bond_angstrom": 2.103, "share_of_its_oxygens_on_Si": 0.5, "share_of_its_oxygens_on_Hf": 0.6}, "Nd": {"effective_coordination_number": 5.91, "oxygen_bond_angstrom": 2.419, "share_of_its_oxygens_on_Si": 0.38, "share_of_its_oxygens_on_Hf": 0.72}}, "Si_O_Si_bridges": 40, "oxygens_on_one_Si": 16, "O_O_bonds": 0}, "structure_from_the_learned_potentials": {"cell_angstrom": [10.5, 10.5, 29.0], "elements": "O O Si O O O O O O Si Si O Si Si Si O O O Si O O O Si O O O Si Si O O Si O O O Si O Si O O Si O O O O O Si O Si O Si Si O O Si Si Si O O O O O Si O O O O Si Si O O O O Hf Hf O Hf O O Hf O Hf O O Hf Hf O Hf O Hf O O O O O O Hf O O O O O Hf O Hf O O Hf Hf O O Hf O O O O O O O O O Hf O O O O Hf O O Hf Hf Hf O O Hf O Hf Hf O O O O O Hf O Nd In O O O Nd O Nd O O O O Nd In O O Nd Nd O O", "tags": "10000100011111010100010000011110100100011101110110011100100100010010101011121212111122212122221111112211112121212221212212112212111122222222112211111111111111111111", "positions_angstrom": [[4.941, 4.412, 10.083], [2.27, 1.735, 8.368], [4.449, 5.534, 6.17], [8.019, 7.15, 5.178], [8.524, 3.012, 6.402], [8.939, 3.689, 11.309], [5.318, 6.712, 5.43], [0.569, 9.319, 8.618], [6.514, 10.289, 7.668], [3.08, 0.826, 9.494], [3.372, 7.617, 11.753], [5.903, 8.471, 9.712], [7.795, 1.079, 15.96], [0.571, 0.875, 11.37], [6.81, 8.898, 8.485], [4.195, 1.093, 13.337], [5.598, 1.404, 5.805], [8.365, 9.018, 9.159], [6.651, 0.181, 6.07], [6.735, 7.722, 7.376], [9.37, 0.597, 7.821], [6.015, 2.396, 11.892], [8.494, 4.187, 7.515], [1.124, 5.967, 8.293], [9.398, 8.479, 6.869], [2.342, 7.92, 7.147], [1.857, 1.486, 6.78], [9.026, 2.773, 9.971], [4.637, 1.24, 9.919], [4.036, 5.266, 15.535], [4.732, 2.532, 12.969], [7.057, 4.287, 8.215], [10.277, 7.442, 16.107], [2.818, 5.676, 6.076], [5.484, 4.293, 8.56], [4.622, 3.207, 17.444], [4.62, 2.615, 6.303], [8.17, 0.663, 5.633], [8.886, 5.684, 7.099], [6.134, 8.901, 11.272], [0.474, 1.689, 12.783], [7.369, 8.127, 11.989], [1.88, 10.378, 6.548], [2.209, 4.923, 10.526], [7.645, 2.815, 16.135], [1.467, 6.282, 9.889], [4.791, 5.529, 7.766], [4.356, 6.832, 15.88], [4.647, 8.662, 11.89], [1.972, 9.331, 7.782], [1.638, 6.504, 6.827], [5.586, 3.272, 14.16], [10.142, 1.64, 10.256], [3.74, 4.746, 11.153], [9.27, 1.555, 6.498], [6.573, 7.714, 5.756], [2.546, 7.468, 10.301], [0.367, 1.914, 6.221], [4.869, 4.063, 5.57], [7.479, 2.032, 9.808], [4.868, 2.918, 7.904], [9.285, 6.987, 6.216], [3.149, 9.836, 8.774], [3.678, 3.544, 12.234], [9.59, 3.572, 8.543], [6.321, 9.27, 5.283], [6.145, 1.417, 10.58], [9.541, 9.507, 8.125], [2.128, 0.851, 10.804], [3.066, 2.214, 5.983], [0.074, 6.561, 10.71], [0.346, 6.641, 5.825], [6.407, 6.779, 18.356], [0.706, 1.366, 14.812], [10.099, 5.569, 20.107], [3.075, 0.649, 22.285], [8.301, 5.152, 13.895], [8.325, 9.741, 21.806], [4.645, 9.908, 19.669], [6.573, 7.336, 23.82], [0.982, 8.888, 19.967], [1.408, 9.963, 14.894], [0.781, 4.772, 17.368], [9.692, 3.408, 16.936], [10.074, 5.896, 22.296], [3.071, 4.522, 23.77], [8.328, 3.232, 23.393], [6.249, 0.56, 20.156], [4.826, 8.484, 23.39], [0.423, 1.744, 16.964], [1.326, 7.013, 22.004], [4.823, 1.767, 21.999], [4.825, 7.015, 22.002], [3.072, 9.773, 23.753], [10.336, 0.298, 20.134], [9.876, 6.774, 17.948], [2.364, 8.021, 12.918], [5.41, 7.764, 15.077], [4.448, 6.993, 17.547], [4.134, 9.877, 17.626], [10.073, 7.335, 23.819], [3.075, 5.896, 22.296], [3.161, 0.791, 20.141], [0.974, 1.449, 18.87], [9.722, 8.156, 19.478], [1.39, 5.842, 14.344], [6.574, 5.899, 22.293], [2.81, 8.38, 17.783], [10.078, 2.082, 23.813], [6.456, 5.68, 16.517], [8.325, 8.486, 23.391], [3.091, 8.516, 19.804], [8.33, 4.491, 21.813], [1.329, 1.766, 21.994], [1.32, 9.738, 21.806], [8.288, 0.532, 17.356], [6.577, 9.778, 23.762], [1.353, 7.075, 18.599], [4.83, 9.739, 21.807], [10.079, 4.525, 23.771], [1.442, 4.897, 19.51], [3.075, 2.079, 23.82], [6.077, 8.491, 19.279], [2.359, 2.433, 15.107], [4.82, 4.489, 21.814], [4.824, 3.232, 23.395], [9.903, 7.513, 13.386], [6.575, 4.525, 23.764], [5.717, 3.906, 16.095], [8.321, 4.188, 19.74], [1.094, 7.927, 14.522], [3.122, 5.499, 20.191], [8.323, 7.015, 22.002], [10.077, 0.647, 22.286], [6.575, 2.085, 23.816], [1.325, 8.482, 23.391], [6.575, 0.65, 22.288], [3.077, 7.333, 23.822], [10.074, 9.776, 23.761], [8.326, 1.766, 22.0], [6.834, 3.094, 19.387], [1.388, 9.864, 18.268], [1.327, 3.231, 23.392], [1.325, 4.487, 21.811], [8.089, 9.863, 19.235], [2.046, 4.372, 15.626], [10.27, 3.455, 14.987], [6.864, 5.766, 19.996], [6.404, 0.53, 15.368], [10.417, 5.131, 12.801], [4.071, 6.137, 11.911], [4.581, 3.071, 19.729], [6.552, 10.475, 11.208], [9.866, 2.884, 19.026], [2.911, 7.741, 15.777], [8.0, 7.652, 17.528], [7.882, 7.119, 14.956], [9.409, 8.253, 11.468], [8.987, 1.043, 14.821], [0.018, 9.885, 11.542], [4.304, 10.17, 15.044], [8.027, 2.907, 13.461], [2.112, 3.047, 19.185], [8.706, 5.026, 17.854]]}, "structure_after_r2SCAN": {"cell_angstrom": [10.5, 10.5, 29.0], "elements": "O O Si O O O O O O Si Si O Si Si Si O O O Si O O O Si O O O Si Si O O Si O O O Si O Si O O Si O O O O O Si O Si O Si Si O O Si Si Si O O O O O Si O O O O Si Si O O O O Hf Hf O Hf O O Hf O Hf O O Hf Hf O Hf O Hf O O O O O O Hf O O O O O Hf O Hf O O Hf Hf O O Hf O O O O O O O O O Hf O O O O Hf O O Hf Hf Hf O O Hf O Hf Hf O O O O O Hf O Nd In O O O Nd O Nd O O O O Nd In O O Nd Nd O O", "tags": "10000100011111010100010000011110100100011101110110011100100100010010101011121212111122212122221111112211112121212221212212112212111122222222112211111111111111111111", "positions_angstrom": [[4.963, 4.42, 10.08], [2.27, 1.735, 8.368], [4.449, 5.534, 6.17], [8.019, 7.15, 5.178], [8.524, 3.012, 6.402], [8.923, 3.634, 11.278], [5.318, 6.712, 5.43], [0.569, 9.319, 8.618], [6.514, 10.289, 7.668], [3.085, 0.819, 9.482], [3.343, 7.642, 11.602], [5.899, 8.46, 9.7], [7.729, 1.031, 15.665], [0.538, 0.803, 11.23], [6.81, 8.898, 8.485], [4.118, 1.062, 13.12], [5.598, 1.404, 5.805], [8.366, 8.998, 9.153], [6.651, 0.181, 6.07], [6.735, 7.722, 7.376], [9.37, 0.597, 7.821], [5.973, 2.418, 11.85], [8.494, 4.187, 7.515], [1.124, 5.967, 8.293], [9.398, 8.479, 6.869], [2.342, 7.92, 7.147], [1.857, 1.486, 6.78], [9.018, 2.737, 9.941], [4.633, 1.239, 9.885], [4.03, 5.315, 15.097], [4.675, 2.518, 12.939], [7.057, 4.287, 8.215], [10.082, 7.569, 15.785], [2.818, 5.676, 6.076], [5.484, 4.293, 8.56], [3.959, 3.479, 16.966], [4.62, 2.615, 6.303], [8.17, 0.663, 5.633], [8.886, 5.684, 7.099], [6.093, 8.92, 11.258], [0.437, 1.625, 12.601], [7.309, 8.134, 11.992], [1.88, 10.378, 6.548], [2.23, 4.909, 10.488], [7.575, 2.768, 15.839], [1.471, 6.251, 9.868], [4.791, 5.529, 7.766], [4.38, 6.828, 15.543], [4.58, 8.719, 11.82], [1.972, 9.331, 7.782], [1.638, 6.504, 6.827], [5.501, 3.161, 14.192], [10.135, 1.597, 10.126], [3.748, 4.769, 11.133], [9.27, 1.555, 6.498], [6.573, 7.714, 5.756], [2.57, 7.449, 10.14], [0.367, 1.914, 6.221], [4.869, 4.063, 5.57], [7.458, 2.018, 9.772], [4.868, 2.918, 7.904], [9.285, 6.987, 6.216], [3.149, 9.836, 8.774], [3.682, 3.597, 12.229], [9.59, 3.572, 8.543], [6.321, 9.27, 5.283], [6.127, 1.425, 10.558], [9.541, 9.507, 8.125], [2.112, 0.785, 10.755], [3.066, 2.214, 5.983], [0.07, 6.512, 10.648], [0.346, 6.641, 5.825], [6.14, 6.944, 17.998], [0.632, 1.284, 14.559], [9.731, 5.638, 19.571], [2.77, 0.759, 21.755], [8.124, 5.199, 13.739], [8.019, 9.851, 21.276], [4.393, 10.07, 19.138], [6.268, 7.446, 23.29], [0.762, 8.96, 19.477], [1.376, 9.892, 14.754], [0.642, 4.813, 16.976], [9.578, 3.533, 16.46], [9.769, 6.007, 21.766], [2.765, 4.633, 23.24], [8.023, 3.342, 22.863], [5.976, 0.796, 19.609], [4.52, 8.594, 22.86], [0.246, 1.873, 16.597], [1.02, 7.123, 21.474], [4.518, 1.878, 21.47], [4.52, 7.125, 21.472], [2.767, 9.883, 23.223], [10.008, 0.388, 19.66], [9.6, 6.915, 17.572], [2.235, 8.056, 12.658], [5.36, 7.858, 14.73], [4.237, 7.101, 17.208], [3.898, 9.973, 17.129], [9.768, 7.445, 23.289], [2.769, 6.006, 21.766], [2.864, 0.945, 19.606], [0.708, 1.504, 18.478], [9.474, 8.244, 19.137], [1.328, 5.81, 14.216], [6.268, 6.009, 21.763], [2.552, 8.485, 17.268], [9.773, 2.192, 23.283], [6.164, 5.892, 16.163], [8.019, 8.597, 22.861], [2.876, 8.652, 19.29], [8.024, 4.601, 21.283], [1.023, 1.877, 21.464], [1.015, 9.849, 21.276], [8.29, 0.515, 17.044], [6.272, 9.889, 23.232], [1.104, 7.201, 18.182], [4.525, 9.85, 21.277], [9.774, 4.635, 23.241], [1.137, 4.989, 19.034], [2.769, 2.189, 23.29], [5.826, 8.649, 18.92], [2.177, 2.444, 14.797], [4.515, 4.599, 21.284], [4.519, 3.342, 22.865], [9.794, 7.439, 13.174], [6.27, 4.636, 23.234], [5.639, 3.95, 16.127], [8.0, 4.289, 19.119], [1.016, 7.851, 14.261], [2.869, 5.534, 19.655], [8.018, 7.126, 21.472], [9.771, 0.758, 21.756], [6.269, 2.195, 23.286], [1.02, 8.593, 22.861], [6.269, 0.76, 21.758], [2.772, 7.443, 23.292], [9.769, 9.887, 23.231], [8.021, 1.877, 21.47], [6.308, 3.625, 18.108], [1.142, 9.988, 17.822], [1.022, 3.342, 22.862], [1.02, 4.598, 21.281], [7.837, 9.872, 18.83], [2.22, 4.341, 15.46], [10.024, 3.444, 14.52], [6.569, 5.85, 19.578], [6.333, 0.414, 15.166], [10.263, 5.102, 12.742], [4.072, 6.192, 11.827], [4.139, 3.269, 19.251], [6.538, 10.482, 11.183], [9.486, 2.98, 18.607], [2.899, 7.753, 15.363], [7.756, 7.806, 17.199], [7.737, 7.214, 14.575], [9.357, 8.194, 11.298], [8.874, 1.003, 14.487], [-0.041, 9.825, 11.39], [4.267, 10.03, 14.704], [7.856, 2.944, 13.355], [1.795, 3.14, 18.834], [8.495, 5.15, 17.33]]}, "notes_on_the_results": {"known_limit": "Where our DFT code holds a lanthanide's 4f shell in the core, it uses pslibrary's PAW files with an added f projector. That projector was set by agreement with VASP, so a repeat in VASP isn't wholly independent. "}, "run_times": ["melt and quench of 2 cells with the learned potential PET-MAD, 64 runs (164 atoms): 2,383 to 6,488 s each on 4 vCPUs (AMD EPYC, Intel Xeon).", "r²SCAN relaxation in our DFT code, 128 runs (164 atoms): 178 to 1,226 s each on 16 vCPUs (AMD EPYC, Intel Xeon).", "HSE06 single point in our DFT code, 4 runs (164 atoms): 500 to 1,017 s each on 16 vCPUs (AMD EPYC, Intel Xeon)."]}